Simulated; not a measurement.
{"formula": "SiTe", "space_group": "C2", "property": "infrared spectrum", "method": {"name": "r²SCAN+rVV10, from the harmonic vibrations at Γ and the Born charges, with the response to a field in r²SCAN", "program": "dft", "known_error": "In our tests of r²SCAN on 200 measured infrared and Raman lines of 41 crystals, half of the frequencies were within 1.6% and nine in ten within 7%, soft ones worst, but no intensity was compared with a measurement."}, "notes": ["By symmetry, the optical modes are 5A + 4B, seen in both Raman and infrared spectra.", "Only a few kinds of bond are examined in naming a mode's motion, so it may also stretch others.", "The lines are at their harmonic, transverse frequencies. Stability away from Γ wasn't calculated. Intensities are areas, averaged over directions and for a mole of the formula as it's written. A relative one has the largest as 100. Brackets give the direction of the field that is absorbed. Only the main shares of the kinetic energy are given.", "The values leave out spin–orbit coupling.", "The remaining notes are on the crystal's structure and ground state.", "Without spin–orbit coupling, a narrow gap in r²SCAN+rVV10 of a compound of Sb, Te, Hg or Tl can be too wide as well as too narrow."], "caution": "The crystal's structure or ground state is in some doubt; see the notes after the results.", "structure": {"cell": {"a": 8.525, "b": 4.097, "c": 7.482, "beta": 109.34}, "sites": [["Si", "4c", 0.1798, 0, 0.4995], ["Te", "4c", 0.0826, 0.9346, 0.7833]], "relaxed_in": "r²SCAN+rVV10", "starting_structure": "a calculated one from the Alexandria database"}, "values": {"infrared_active_lines": 9, "strongest_line_cm-1": 261, "its_intensity_km_per_mol": 194, "total_intensity_km_per_mol": 310, "highest_polar_longitudinal_frequency_cm-1": 491, "lines": [{"frequency_cm-1": 45, "symmetry": "B (⊥ b)", "relative_intensity": 0, "raman_active": true, "kinetic_energy": "Te 100%"}, {"frequency_cm-1": 83, "symmetry": "A (∥ b)", "relative_intensity": 16, "raman_active": true, "kinetic_energy": "Si 74%, Te 26%"}, {"frequency_cm-1": 105, "symmetry": "A (∥ b)", "relative_intensity": 0, "raman_active": true, "kinetic_energy": "Te 93%"}, {"frequency_cm-1": 153, "symmetry": "A (∥ b)", "relative_intensity": 2, "raman_active": true, "kinetic_energy": "Te 89%"}, {"frequency_cm-1": 261, "symmetry": "B (⊥ b)", "relative_intensity": 100, "raman_active": true, "kinetic_energy": "Si 82%, Te 18%", "motion": "stretches Si–Te"}, {"frequency_cm-1": 312, "symmetry": "A (∥ b)", "relative_intensity": 0, "raman_active": true, "kinetic_energy": "Si 93%", "motion": "stretches Si–Te"}, {"frequency_cm-1": 365, "symmetry": "B (⊥ b)", "relative_intensity": 10, "raman_active": true, "kinetic_energy": "Si 82%, Te 18%", "motion": "stretches Si–Te"}, {"frequency_cm-1": 428, "symmetry": "A (∥ b)", "relative_intensity": 8, "raman_active": true, "kinetic_energy": "Si 97%", "motion": "stretches Si–Te and Si–Si"}, {"frequency_cm-1": 487, "symmetry": "B (⊥ b)", "relative_intensity": 25, "raman_active": true, "kinetic_energy": "Si 100%", "motion": "stretches Si–Si"}]}, "ground_state": {"method": "r²SCAN+rVV10", "program": "dft", "energy_above_hull_meV_per_atom": 112, "magnetic_order": "none"}, "notes_on_the_results": {"notes": ["The Born charges, as means over directions and each element's atoms, are 1.25 for Si and −1.25 for Te. A line's dipole needn't follow from the mean Born charges, since their principal values run from 0.46 to 2.61 for Si and from −2.16 to −0.64 for Te.", "The remaining notes are on the crystal's structure and ground state.", "Another structure of this formula, one from Alexandria in space group Cmc2_1, lies 54 meV per atom below the crystal."]}, "run_times": {"this_property": ["r²SCAN+rVV10 finite-difference Γ-point phonons with their ground state (4 atoms, 192 k-points): 40 s on 16 vCPUs (Intel Xeon).", "r²SCAN DFPT permittivity and Born charges with their ground state (4 atoms, 192 k-points, 1,372-point k-mesh for the density and further k-points of its own for the field's response): 35 s on 16 vCPUs (AMD EPYC).", "Together these used 20 vCPU-minutes."]}}